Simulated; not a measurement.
{"formula": "CuGaSeS", "space_group": "I2_12_12_1", "property": "Seebeck coefficient against doping and temperature", "of": {"carriers": "electrons"}, "method": {"name": "Boltzmann equation at a constant relaxation time, on r²SCAN's bands with spin–orbit coupling", "program": "The DFT code and BoltzTraP2 26.3.1", "known_error": "In our tests on 18 doped crystals with gaps under 1 eV in r²SCAN, it missed 76 measured coefficients by 24 μV/K in the median, and nine in ten by under 100."}, "notes": ["BoltzTraP2 interpolated the bands from 262 k-points that symmetry leaves distinct, and misses further points near the edges by about 1 meV.", "Each mass is that of one parabolic band with as many electrons and the same conductivity or Seebeck coefficient. Those are of the electrons alone, and count the undoped crystal's own among them.", "The values without an axis are for grains of all orientations side by side.", "While one sign of carrier conducts, the coefficient depends on how the relaxation time changes with energy, and not on its length. The second set of values has scattering in proportion to the density of states, which in doped crystals missed measurements by more, nearly always falling short, and sometimes had the wrong sign.", "Doping only moves the Fermi level in the static crystal's bands, which is crude at 10²¹ per cm³. Phonon drag and polarons are left out, and whether the crystal can be so doped or so heated isn't calculated.", "The remaining notes are on the crystal's structure and ground state.", "r²SCAN puts Cu's and Ag's filled d levels too high, so such a compound's gap is typically 0.6 to 1.1 eV too narrow, and can close."], "caution": "Some of these results are doubtful; see the notes after them.", "structure": {"cell": {"a": 5.437, "b": 5.477, "c": 10.821}, "sites": [["Cu", "4c", 0, 0.25, 0.1101], ["Ga", "4c", 0, 0.25, 0.6216], ["Se", "4a", 0.7593, 0, 0.25], ["S", "4b", 0.25, 0.9949, 0]], "relaxed_in": "r²SCAN", "starting_structure": "a calculated one from the Materials Project"}, "values": {"net_doping_per_cm3": [1e+18, 1e+19, 1e+20, 1e+21], "seebeck_coefficient_microvolt_per_K": {"300 K": [-237, -86, -25, null], "600 K": [-330, -153, -51, null], "900 K": [-384, -204, -80, null]}, "seebeck_coefficient_with_scattering_by_density_of_states_microvolt_per_K": {"300 K": [-184, -47, -1, null], "600 K": [-268, -96, -5, null], "900 K": [-320, -137, -13, null]}, "seebeck_coefficient_by_axis_microvolt_per_K": {"a": {"300 K": [-237, -86, -25, null], "600 K": [-330, -153, -51, null], "900 K": [-385, -205, -81, null]}, "b": {"300 K": [-238, -86, -25, null], "600 K": [-331, -154, -51, null], "900 K": [-385, -205, -82, null]}, "c": {"300 K": [-237, -85, -25, null], "600 K": [-329, -152, -50, null], "900 K": [-384, -203, -78, null]}}, "conductivity_over_relaxation_time_1e18_per_ohm_m_s": {"300 K": [0.2, 1.7, 11, null], "600 K": [0.17, 1.6, 11, null], "900 K": [0.16, 1.5, 10, null]}, "conductivity_over_relaxation_time_by_axis_1e18_per_ohm_m_s": {"a": {"300 K": [0.2, 1.8, 11, null], "600 K": [0.18, 1.7, 11, null], "900 K": [0.16, 1.5, 10, null]}, "b": {"300 K": [0.18, 1.6, 10, null], "600 K": [0.16, 1.5, 10, null], "900 K": [0.15, 1.4, 9.5, null]}, "c": {"300 K": [0.2, 1.8, 11, null], "600 K": [0.18, 1.7, 11, null], "900 K": [0.16, 1.5, 10, null]}}, "undoped_seebeck_coefficient_microvolt_per_K": {"600 K": -545, "900 K": -363}, "undoped_seebeck_coefficient_with_scattering_by_density_of_states_microvolt_per_K": {"600 K": -749, "900 K": -484}, "undoped_seebeck_coefficient_by_axis_microvolt_per_K": {"a": {"600 K": -548, "900 K": -362}, "b": {"600 K": -544, "900 K": -359}, "c": {"600 K": -542, "900 K": -368}}, "undoped_conductivity_over_relaxation_time_1e18_per_ohm_m_s": {"600 K": 0.00066, "900 K": 0.025}, "undoped_conductivity_over_relaxation_time_by_axis_1e18_per_ohm_m_s": {"a": {"600 K": 0.00068, "900 K": 0.026}, "b": {"600 K": 0.00062, "900 K": 0.024}, "c": {"600 K": 0.00069, "900 K": 0.026}}, "undoped_carriers_of_each_sign_per_cm3": {"600 K": 3200000000000000.0, "900 K": 1.4e+17}, "fermi_level_above_the_conduction_band_bottom_eV": {"300 K": [0.0, 0.11, 0.42, null], "600 K": [-0.06, 0.09, 0.41, null], "900 K": [-0.15, 0.05, 0.38, null]}, "conductivity_mass_in_electron_masses": {"300 K": [0.14, 0.16, 0.26, null], "600 K": [0.16, 0.18, 0.27, null], "900 K": [0.18, 0.19, 0.28, null]}, "seebeck_mass_in_electron_masses": {"300 K": [0.13, 0.14, 0.18, null], "600 K": [0.14, 0.15, 0.18, null], "900 K": [0.15, 0.15, 0.2, null]}, "highest_power_factor_over_relaxation_time_1e10_W_per_m_K2_s": {"300 K": 1.4, "600 K": 3.8, "900 K": 7.0}, "doping_at_that_power_factor_per_cm3": {"300 K": 4e+18, "600 K": 1e+19, "900 K": 2e+20}, "seebeck_coefficient_at_that_power_factor_microvolt_per_K": {"300 K": -132, "600 K": -136, "900 K": -70}, "with_a_coefficient_of_at_least_100_microvolt_per_K": {"highest_power_factor_over_relaxation_time_1e10_W_per_m_K2_s": {"900 K": 6.8}, "doping_at_that_power_factor_per_cm3": {"900 K": 3e+19}, "seebeck_coefficient_at_that_power_factor_microvolt_per_K": {"900 K": -132}}, "gap_of_these_bands_eV": 0.9}, "ground_state": {"method": "r²SCAN", "program": "dft", "energy_above_hull_meV_per_atom": 8, "magnetic_order": "none"}, "notes_on_the_results": {"notes": ["The bands have a gap of 0.90 eV, against a gap of 0.91 eV without spin–orbit coupling.", "Within 0.3 eV of their bottom, the conduction bands have minima at Γ (one valley).", "The undoped values hang on the gap, and the coefficient above all on the assumption that electrons and holes have the same relaxation time. At 600 K they hold only for a perfect crystal, since a real one's defects can outnumber so few carriers. At 300 K the gap is too wide for the sums to give them.", "A null Seebeck coefficient at one doping is where the Fermi level would lie over 0.5 eV beyond the gap, which wasn't calculated.", "The highest power factor is sought among the dopings of 10¹⁷ to 10²¹ per cm³ that give the coefficient the carriers' own sign, and leave the Fermi level within 0.5 eV of the gap. At 900 K it is still rising at one of those limits. At 900 K its coefficient is under 100 μV/K in size, so the carriers' own conduction of heat would leave a poor thermoelectric."]}, "run_times": {"this_property": ["r²SCAN+SOC single point with band energies, 4 runs (8 atoms, 128 k-points): from 23 s (bands at 21 k-points) to 42 s (bands at 117 k-points) on 16 vCPUs (AMD EPYC), summing to 2.2 min.", "BoltzTraP2, band interpolation and Boltzmann transport (8 atoms, 12 bands, 262 irreducible k-points): 17 s on 4 vCPUs (AMD EPYC).", "BoltzTraP2, band interpolation and search for valleys (8 atoms, 12 bands, 262 irreducible k-points): 16 s on 4 vCPUs (AMD EPYC).", "Together these used 38 vCPU-minutes."]}}